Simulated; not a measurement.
{"formula": "La4Au3Sb8", "space_group": "P-4m2", "property": "relaxed structure and formation energy", "method": {"name": "r²SCAN+rVV10", "program": "dft"}, "notes": ["A learned potential took the relaxation's first steps, and DFT finished it. No distortion of lower symmetry was looked for, except any that an order of spins or orbitals brings, so the crystal may be unstable against one.", "The values with spin–orbit coupling rest on a further run, with no atom moved. All the others leave it out.", "The hull is built from a list of measured and predicted phases of these elements, in the same method. Most of those were relaxed by a learned potential and then loosely by DFT, which in a few left the potential's cell as it was.", "In our tests the cohesive energies of 22 transition metals missed by 0.4 eV per atom on average, and a compound carries its elements' errors in proportion.", "The states at the Fermi level are averaged over about 0.1 eV.", "A label such as La1 counts that element's sites, in the structure's order.", "The formation energy is relative to double hcp La, fcc Au and rhombohedral Sb.", "Our list of phases has no other structure of this formula, so none was compared."], "structure": {"cell": {"a": 4.458, "c": 20.639}, "sites": [["La", "2g", 0, 0.5, 0.1293], ["La", "2g", 0, 0.5, 0.6179], ["Au", "1a", 0, 0, 0], ["Au", "1b", 0.5, 0.5, 0], ["Au", "1c", 0.5, 0.5, 0.5], ["Sb", "2e", 0, 0, 0.2548], ["Sb", "2f", 0.5, 0.5, 0.2559], ["Sb", "2g", 0, 0.5, 0.4266], ["Sb", "2g", 0, 0.5, 0.914]], "relaxed_in": "r²SCAN+rVV10", "before_relaxation": {"source": "a calculated one from the Alexandria database", "space_group": "P-4m2", "cell": {"a": 4.52, "c": 20.394}, "sites": [["La", "2g", 0, 0.5, 0.129], ["La", "2g", 0, 0.5, 0.6186], ["Au", "1a", 0, 0, 0], ["Au", "1b", 0.5, 0.5, 0], ["Au", "1c", 0.5, 0.5, 0.5], ["Sb", "2e", 0, 0, 0.2549], ["Sb", "2f", 0.5, 0.5, 0.2555], ["Sb", "2g", 0, 0.5, 0.4237], ["Sb", "2g", 0, 0.5, 0.9111]]}}, "values": {"formation_energy_eV_per_atom": -0.906, "energy_above_hull_meV_per_atom": 26, "cohesive_energy_eV_per_atom": 4.29, "band_gap_eV": 0.0, "states_at_fermi_level_per_eV_per_atom": 0.3, "unenhanced_sommerfeld_coefficient_mJ_per_K2_per_mol_of_atoms": 0.71, "density_g_per_cm3": 8.58, "volume_Å3_per_atom": 27.35, "magnetic_order": "none", "formation_energy_with_spin_orbit_eV_per_atom": -0.914, "band_gap_with_spin_orbit_eV": 0.0, "states_at_fermi_level_with_spin_orbit_per_eV_per_atom": 0.3, "dimensions_of_bonding": 3, "is_polar": false, "nearest_neighbours_Å": {"Au–Sb": 2.7, "Sb–Sb": 3.15, "La–Sb": 3.28}, "neighbours": {"La1": "8 Sb (4 at 3.28, 2 at 3.42 and 2 at 3.43 Å) and 4 Au at 3.48 Å [distorted cuboctahedron]", "La2": "8 Sb (4 at 3.28, 2 at 3.43 and 2 at 3.45 Å) and 2 Au at 3.30 Å [1 more Sb at 3.95 Å]", "Au1 and Au2": "4 Sb at 2.85 Å, 4 Au at 3.15 Å and 4 La at 3.48 Å", "Au3": "4 Sb at 2.70 Å and 4 La at 3.30 Å", "Sb1 and Sb2": "4 Sb at 3.15 Å and 4 La at 3.42 to 3.45 Å", "Sb3": "2 Au at 2.70 Å (112° apart) and 4 La at 3.28 Å", "Sb4": "4 Au at 2.85 Å and 4 La at 3.28 Å"}, "lowest_mixture_of_other_formulas": [{"formula": "La3Au3Sb4", "space_group": "I-43d", "share_of_atoms": 0.667, "formation_energy_eV_per_atom": -1.086, "structure_is_from": "the Materials Project"}, {"formula": "LaSb2", "space_group": "Cmce", "share_of_atoms": 0.2, "formation_energy_eV_per_atom": -1.043, "structure_is_from": "the Materials Project"}, {"formula": "Sb", "share_of_atoms": 0.133}], "energy_above_that_mixture_meV_per_atom": 26}, "notes_on_the_results": {"notes": ["The relaxed crystal is itself among the listed phases, one from Alexandria.", "No lower state came from starting with parallel spins."], "on_the_method": {"known_error": "On compounds with a large volume per atom in our tests, it missed measured formation enthalpies by 0.06 eV per atom and volumes by 1.7% on average. Its competing phases and elements may have used any of our builds. Put on one zero, their energies agreed within 0.13 meV per atom in nine of ten, but about one magnetic run in fifty ended in another state."}}, "run_times": {"relaxation_and_ground_state": ["The learned potential PET-MAD, first guess at the structure, which DFT may not use (15 atoms): 11 s on 4 vCPUs (Intel Xeon).", "r²SCAN+rVV10 single point, 2 runs (15 atoms): 19 s (98 k-points, light settings) and 21 s (32 k-points, spin-polarised) on 4 vCPUs (AMD EPYC).", "r²SCAN+rVV10 single point, 3 runs (15 atoms): from 13 s to 22 s (both of those: 98 k-points, spin-polarised, light settings) on 16 vCPUs, summing to 57 s.", "r²SCAN+rVV10 relaxation, 2 runs (15 atoms, 5 steps): 35 s (98 k-points) and 52 s (256 k-points) on 16 vCPUs (Intel Xeon).", "r²SCAN+rVV10 single point with band energies (15 atoms, 128 k-points, bands at 75 k-points): 27 s on 16 vCPUs (AMD EPYC).", "r²SCAN+rVV10 single point with density of states (15 atoms, 50 k-points, 400-point k-mesh for the density of states): 14 s on 16 vCPUs (AMD EPYC).", "r²SCAN+rVV10+SOC single point with density of states (15 atoms, 50 k-points, 400-point k-mesh for the density of states): 57 s on 16 vCPUs (AMD EPYC).", "Together these used 68 vCPU-minutes."]}}